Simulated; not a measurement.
{"formula": "Sc4CoSb", "space_group": "C2/c", "property": "relaxed structure and formation energy", "method": {"name": "r²SCAN", "program": "dft", "known_error": "On magnetic metals in our tests, it missed measured formation enthalpies by 0.08 eV per atom and volumes by 2% on average. Its competing phases and elements may have used any of our builds. Put on one zero, their energies agreed within 0.13 meV per atom in nine of ten, but about one magnetic run in fifty ended in another state."}, "notes": ["A learned potential took the relaxation's first steps, and DFT finished it. No distortion of lower symmetry was looked for, except any that an order of spins or orbitals brings, so the crystal may be unstable against one.", "The values with spin–orbit coupling rest on a further run, with no atom moved and the spins started along c. All the others leave it out.", "The hull is built from a list of measured and predicted phases of these elements, in the same method. Most of those were relaxed by a learned potential and then loosely by DFT, which in a few left the potential's cell as it was.", "In our tests the cohesive energies of 22 transition metals missed by 0.4 eV per atom on average, and a compound carries its elements' errors in proportion.", "The states at the Fermi level are averaged over about 0.1 eV.", "A label such as Sc1 counts that element's sites, in the structure's order.", "The formation energy is relative to hcp Sc (ferromagnetic in r²SCAN, unlike the real metal; the moments lower that metal by about 40 meV per Sc atom), ferromagnetic fcc Co (lower in r²SCAN than its usual form) and rhombohedral Sb.", "Our list of phases has no other structure of this formula, so none was compared.", "r²SCAN puts the magnetic metals Cr, Fe and Co too low in energy beside many of their compounds, so one that has been made can seem unstable, most of all where that element is among its competing phases. In our tests, the formation energies of CoSb, Co₂P, Zr₂Co, HfCo₂, FeGe, FeSi and Cr₃Si lay about 0.1 to 0.2 eV per atom above measured ones, but those of Pt's alloys with Cr or Fe (CrPt₃, FePt, FePt₃ and Fe₃Pt) lay about as far below."], "caution": "Some of these results are doubtful; see the notes after them.", "values": {"formation_energy_eV_per_atom": -0.497, "energy_above_hull_meV_per_atom": 54, "cohesive_energy_eV_per_atom": 4.39, "band_gap_eV": 0.0, "states_at_fermi_level_per_eV_per_atom": 0.52, "unenhanced_sommerfeld_coefficient_mJ_per_K2_per_mol_of_atoms": 1.22, "density_g_per_cm3": 4.58, "volume_Å3_per_atom": 21.78, "magnetic_order": "ferromagnetic", "kind_of_order_is_decided_in_this_method": false, "net_moment_μB_per_formula_unit": 0.31, "formation_energy_with_spin_orbit_eV_per_atom": -0.497, "band_gap_with_spin_orbit_eV": 0.0, "states_at_fermi_level_with_spin_orbit_per_eV_per_atom": 0.51, "dimensions_of_bonding": 3, "is_polar": false, "nearest_neighbours_Å": {"Sc–Co": 2.6, "Sc–Sb": 3.01}, "neighbours": {"Sc1": "2 Co at 2.60 and 2.62 Å (65° apart), 2 Sb at 3.02 Å and 8 Sc at 3.14 to 3.57 Å", "Sc2": "2 Co at 2.63 and 2.70 Å (63° apart), 3 Sb (1 at 3.01, 1 at 3.19 and 1 at 3.49 Å) and 8 Sc at 3.14 to 3.57 Å", "Co": "8 Sc at 2.60 to 2.70 Å and 2 Co at 2.79 Å", "Sb": "10 Sc at 3.01 to 3.49 Å"}, "lowest_mixture_of_other_formulas": [{"formula": "Sc12Co5Sb", "space_group": "Immm", "share_of_atoms": 0.6, "formation_energy_eV_per_atom": -0.318, "structure_is_from": "Alexandria"}, {"formula": "Sc2Sb", "space_group": "P4/nmm", "share_of_atoms": 0.4, "formation_energy_eV_per_atom": -0.899, "structure_is_from": "the Materials Project"}], "energy_above_that_mixture_meV_per_atom": 54}, "structure": {"cell": {"a": 8.268, "b": 12.362, "c": 5.571, "beta": 113.39}, "sites": [["Sc", "8f", 0.1082, 0.1657, 0.0672], ["Sc", "8f", 0.2241, 0.4285, 0.3501], ["Co", "4e", 0, 0.0003, 0.25], ["Sb", "4e", 0, 0.6286, 0.25]], "relaxed_in": "r²SCAN", "before_relaxation": {"source": "a calculated one from the Alexandria database", "space_group": "C2/c", "cell": {"a": 8.286, "b": 12.376, "c": 5.552, "beta": 113.24}, "sites": [["Sc", "8f", 0.1095, 0.1664, 0.0681], ["Sc", "8f", 0.2228, 0.4272, 0.3496], ["Co", "4e", 0, 0.0003, 0.25], ["Sb", "4e", 0, 0.6284, 0.25]]}}, "notes_on_the_results": {"notes": ["The magnetic order is undecided, since the lowest states are too close to rank with confidence. DFT often gives a metal weak moments that the real one lacks, so this one's may not be real."]}, "run_times": {"relaxation_and_ground_state": ["The learned potential PET-OMat, first guess at the structure, which DFT may not use (12 atoms): 11 s on 4 vCPUs (AMD EPYC).", "r²SCAN single point (12 atoms, 45 k-points, spin-polarised): 27 s on 4 vCPUs (AMD EPYC).", "r²SCAN single point, 16 runs: from 12 s (12 atoms, 200 k-points, light settings) to 3.0 min (24 atoms, 96 k-points, spin-polarised, light settings) on 16 vCPUs, summing to 23 min.", "r²SCAN relaxation, 2 runs (12 atoms, spin-polarised): 66 s (175 k-points, 5 steps) and 2.1 min (320 k-points, 6 steps) on 16 vCPUs (AMD EPYC).", "r²SCAN single point with band energies (12 atoms, 320 k-points, bands at 250 k-points, spin-polarised): 81 s on 16 vCPUs (AMD EPYC).", "r²SCAN single point with density of states (12 atoms, 90 k-points, 720-point k-mesh for the density of states, spin-polarised): 44 s on 16 vCPUs (AMD EPYC).", "r²SCAN+SOC single point with density of states (12 atoms, 90 k-points, 720-point k-mesh for the density of states): 2.2 min on 16 vCPUs (AMD EPYC).", "Together these used 8.1 vCPU-hours."]}}